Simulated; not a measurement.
{"formula": "MnCoRuGe", "space_group": "F-43m", "property": "Mössbauer parameters", "of": {"nucleus": "99Ru"}, "method": {"name": "r²SCAN", "program": "dft", "known_error": "In our tests its isomer shifts missed 11 measured ones by 0.06 mm/s on average, of a range of 1.9."}, "notes": ["The parameters are for atoms at rest. Velocities are for the γ ray of 89.4 keV. The coupling is eQVzz, for the excited level's tabulated quadrupole moment Q of +231 mb (Stone, IAEA, INDC(NDS)-0833, 2021).", "The hyperfine field rests on the calculated magnetic order, leaves out its orbital and dipolar parts, which can be as large, and isn't given as a value. In our tests on two oxides, with parallel spins, it was 0.9 and 2.9 times the measured one.", "The isomer shift is against Ru metal, from the density at the nucleus by a straight line that is fitted to the measured shifts of 11 sites. Four of those are complex ions, which we calculated in salts of our own choice. We haven't compared this nucleus's calculated couplings with measured ones.", "The gradients are those of the magnetic state, whose order, uneven filling of the orbitals or slight distortion can give a site a gradient or an asymmetry that the structure's symmetry forbids.", "The remaining notes are on the crystal's structure and ground state.", "r²SCAN puts the magnetic metals Cr, Fe and Co too low in energy beside many of their compounds, so one that has been made can seem unstable, most of all where that element is among its competing phases.", "r²SCAN can give a metal moments that are too large, or that the real one lacks, and can choose the wrong order."], "caution": "The crystal's structure or ground state is in some doubt; see the notes after the results.", "structure": {"cell": {"a": 5.888}, "sites": [["Mn", "4a", 0, 0, 0], ["Co", "4c", 0.25, 0.25, 0.25], ["Ru", "4d", 0.75, 0.75, 0.75], ["Ge", "4b", 0.5, 0.5, 0.5]], "relaxed_in": "r²SCAN", "starting_structure": "a calculated one from the Open Quantum Materials Database"}, "values": {"sites": {"Ru": {"isomer_shift_mm_per_s": -0.34, "quadrupole_coupling_mm_per_s": 0.21, "Vzz_1e21_V_per_m2": 2.69, "asymmetry": 0, "Vzz_axis": "along ⟨111⟩ (along its bonds to Ge and Mn)", "contact_hyperfine_field_T": null}}}, "ground_state": {"method": "r²SCAN", "program": "dft", "energy_above_hull_meV_per_atom": 58, "magnetic_order": "antiferromagnetic", "kind_of_order_is_decided_in_this_method": false}, "notes_on_the_results": {"notes": ["At Ru the calculation gives a contact hyperfine field of size 12.1 T.", "By Löwdin's projections, Ru's d orbitals hold 7.62 electrons, and dxy + dx²−y² − (dxz + dyz)/2 − dz² is +0.08, with z along the axis of Vzz. These counts move charge from anions to cations, so they compare only between sites with like neighbours, and to about 0.03 electron. A positive imbalance makes Vzz more positive, but uneven p orbitals, which aren't counted, often outweigh it.", "The structure's symmetry would allow no gradient at Ru, but the magnetic order, or a distortion too slight to be shown, breaks that symmetry.", "The remaining notes are on the crystal's structure and ground state.", "The magnetic order is undecided, since the lowest states are too close to rank with confidence.", "In its magnetic order, a distortion strains the crystal by up to 0.7% and shifts atoms by up to 0.04 Å, which is averaged out in the structure that is given."]}, "run_times": {"this_property": ["r²SCAN single point with electric field gradients, 2 runs (8 atoms, spin-polarised): 40 s (2,048 k-points) and 85 s (4,000 k-points) on 16 vCPUs (AMD EPYC).", "r²SCAN single point (8 atoms, 864 k-points, spin-polarised): 77 s on 4 vCPUs (AMD EPYC).", "Together these used 38 vCPU-minutes."]}}